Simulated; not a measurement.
{"formula": "Na2Mg(H2P2O7)2·4H2O", "space_group": "P2_1/m", "property": "orbital make-up of the electronic states", "method": {"name": "r²SCAN+rVV10, with Löwdin's projections of the states", "program": "our DFT code", "known_error": "In our tests on 61 crystals, our DFT code and VASP agreed within 0.05 eV on a centre and 1 point on a share nine times in ten, but another choice of orbitals often changes a share by 10 to 60% of itself, and typically moves a centre by 0.1 eV, or by 0.3 for an early metal's d and 0.7 for a metal's p."}, "notes": ["Our DFT code projects the states on free atoms' orbitals, made orthogonal by Löwdin's method, and our own script averages over energy, so counts and shares are approximate.", "A shell's centre is the mean energy of the middle 80% of its filled states, over all its element's atoms, and its marks are the means around their 10% and 90% points. Its count includes its share of the bonds, so a formally empty shell has one too.", "What a shell has below the lowest energy that is counted, as in the 2s bands of N, O and F, is left out, so its count can be short.", "Energies are from the valence-band top, and states are counted down to −12 eV. A shell may have gaps between its marks, so its centre is a mean and needn't be a level. Weight in a distant band can pull a mark far out, and the centre too.", "The shares of the highest filled and the lowest empty state are means over any states that are degenerate with them. Those within 0.3 eV can differ, since a flatter band nearby can outweigh that state.", "The remaining notes are on the crystal's structure and ground state.", "The gap in r²SCAN+rVV10 is typically 20 to 30% too narrow, by our tests."], "caution": "Some of these results are doubtful; see the notes after them.", "values": {"filled_shells": {"H 1s": {"electrons_per_atom": 0.4, "centre_eV": -6.47, "lower_mark_eV": -8.4, "upper_mark_eV": -3.6}, "P 3p": {"electrons_per_atom": 1.1, "centre_eV": -5.24, "lower_mark_eV": -8.7, "upper_mark_eV": -2.1}, "O 2p": {"electrons_per_atom": 5.0, "centre_eV": -2.83, "lower_mark_eV": -6.9, "upper_mark_eV": -0.5}}, "shares_within_0.3_eV_of_the_valence_band_top_percent": {"O 2p": 98, "the rest": 1}, "shares_within_0.3_eV_of_the_conduction_band_bottom_percent": {"H 1s": 21, "O 2p": 3, "P 3p": 1, "the rest": 76}, "shares_of_the_highest_filled_state_percent": {"O 2p": 98, "the rest": 2}, "shares_of_the_lowest_empty_state_percent": {"H 1s": 20, "O 2p": 1, "the rest": 78}}, "structure": {"cell": {"a": 7.871, "b": 11.446, "c": 8.982, "beta": 113.98}, "sites": [["Na", "2e", 0.0174, 0.25, 0.0547], ["Na", "2e", 0.7692, 0.25, 0.5905], ["Mg", "2e", 0.4802, 0.25, 0.2387], ["H", "4f", 0.0622, 0.1832, 0.3776], ["H", "4f", 0.1227, 0.1817, 0.798], ["H", "4f", 0.1637, 0.5179, 0.8317], ["H", "4f", 0.2461, 0.505, 0.3686], ["H", "4f", 0.3821, 0.1822, 0.4825], ["H", "4f", 0.3727, 0.6836, 0.9656], ["P", "4f", 0.2997, 0.5117, 0.1459], ["P", "4f", 0.2985, 0.4993, 0.6614], ["O", "2e", 0.0527, 0.25, 0.8042], ["O", "2e", 0.4447, 0.25, 0.4601], ["O", "2e", 0.5543, 0.25, 0.0428], ["O", "2e", 1.009, 0.25, 0.3078], ["O", "4f", 0.1494, 0.0283, 0.7301], ["O", "4f", 0.1962, 0.5803, 0.9921], ["O", "4f", 0.2475, 0.5632, 0.2834], ["O", "4f", 0.2536, 0.0734, 0.5101], ["O", "4f", 0.2859, 0.119, 0.139], ["O", "4f", 0.3224, 0.6268, 0.6409], ["O", "4f", 0.4861, 0.0495, 0.8038]], "relaxed_in": "r²SCAN+rVV10", "starting_structure": "a measured one from the Crystallography Open Database"}, "ground_state": {"method": "r²SCAN+rVV10", "program": "our DFT code", "energy_above_hull_meV_per_atom": 13, "magnetic_order": "none"}, "notes_on_the_results": {"notes": ["The rest of the states lies in shells that aren't named, such as most elements' outer s, or in no orbital, as between the atoms. At the conduction-band bottom it is so large that the named shells are a poor description. Most metals' empty p shells aren't projected on, so their neighbours' counts and shares take in part of that weight."]}, "run_times": {"this_property": ["Our DFT code, r²SCAN+rVV10 single point with density of states (74 atoms, 36 k-points, 280-point k-mesh for the density of states): 2.6 min on 16 vCPUs (AMD EPYC)."]}}